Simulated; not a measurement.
{"formula": "MgTiRhAl", "space_group": "F-43m", "property": "Seebeck coefficient against doping and temperature", "of": {"carriers": "electrons"}, "method": {"name": "Boltzmann equation at a constant relaxation time, on r²SCAN's bands with spin–orbit coupling", "program": "The DFT code and BoltzTraP2 26.3.1", "known_error": "In our tests on 18 doped crystals with gaps under 1 eV in r²SCAN, it missed 76 measured coefficients by 24 μV/K in the median, and nine in ten by under 100."}, "notes": ["BoltzTraP2 interpolated the bands from 193 k-points that symmetry leaves distinct, and misses further points near the edges by about 1 meV.", "In an intermetallic compound of a transition metal, HSE06 can make the gap far too wide.", "Each mass is that of one parabolic band with as many electrons and the same conductivity or Seebeck coefficient. Those are of the electrons alone, and count the undoped crystal's own among them.", "While one sign of carrier conducts, the coefficient depends on how the relaxation time changes with energy, and not on its length. The second set of values has scattering in proportion to the density of states, which in doped crystals missed measurements by more, nearly always falling short, and sometimes had the wrong sign.", "Doping only moves the Fermi level in the static crystal's bands, which is crude at 10²¹ per cm³. Phonon drag and polarons are left out, and whether the crystal can be so doped or so heated isn't calculated.", "The remaining notes are on the crystal's structure and ground state.", "In an intermetallic compound, boride, carbide or silicide of a transition metal, the gap in r²SCAN can be too wide as well as too narrow."], "caution": "Some of these results are doubtful; see the notes after them.", "values": {"net_doping_per_cm3": [1e+18, 1e+19, 1e+20, 1e+21], "seebeck_coefficient_microvolt_per_K": {"300 K": [-636, -438, -246, -90], "600 K": [-670, -534, -339, -160], "900 K": [22, -312, -393, -211]}, "seebeck_coefficient_with_scattering_by_density_of_states_microvolt_per_K": {"300 K": [-582, -384, -196, -54], "600 K": [-655, -474, -278, -102], "900 K": [-301, -425, -327, -141]}, "conductivity_over_relaxation_time_1e18_per_ohm_m_s": {"300 K": [0.019, 0.19, 1.9, 18], "600 K": [0.019, 0.18, 1.7, 17], "900 K": [0.19, 0.25, 1.6, 15]}, "undoped_seebeck_coefficient_microvolt_per_K": {"600 K": 72, "900 K": 72}, "undoped_seebeck_coefficient_with_scattering_by_density_of_states_microvolt_per_K": {"600 K": -458, "900 K": -272}, "undoped_conductivity_over_relaxation_time_1e18_per_ohm_m_s": {"600 K": 0.0066, "900 K": 0.19}, "undoped_carriers_of_each_sign_per_cm3": {"600 K": 1.9e+17, "900 K": 6e+18}, "fermi_level_above_the_conduction_band_bottom_eV": {"300 K": [-0.13, -0.07, 0.0, 0.11], "600 K": [-0.31, -0.19, -0.07, 0.08], "900 K": [-0.38, -0.32, -0.16, 0.04]}, "conductivity_mass_in_electron_masses": {"300 K": [1.5, 1.5, 1.5, 1.6], "600 K": [1.6, 1.6, 1.6, 1.7], "900 K": [1.8, 1.8, 1.8, 1.9]}, "seebeck_mass_in_electron_masses": {"300 K": [3.0, 3.0, 3.0, 3.2], "600 K": [3.2, 3.2, 3.2, 3.4], "900 K": [3.4, 3.4, 3.4, 3.5]}, "highest_power_factor_over_relaxation_time_1e10_W_per_m_K2_s": {"300 K": 15, "600 K": 42, "900 K": 66}, "doping_at_that_power_factor_per_cm3": {"300 K": 5e+20, "600 K": 1e+21, "900 K": 1e+21}, "seebeck_coefficient_at_that_power_factor_microvolt_per_K": {"300 K": -129, "600 K": -160, "900 K": -211}, "gap_of_these_bands_eV": 0.86}, "structure": {"cell": {"a": 6.227}, "sites": [["Mg", "4a", 0, 0, 0], ["Ti", "4c", 0.25, 0.25, 0.25], ["Rh", "4b", 0.5, 0.5, 0.5], ["Al", "4d", 0.75, 0.75, 0.75]], "relaxed_in": "r²SCAN", "starting_structure": "a calculated one from the Open Quantum Materials Database"}, "ground_state": {"method": "r²SCAN", "program": "dft", "energy_above_hull_meV_per_atom": 66, "magnetic_order": "none"}, "notes_on_the_results": {"notes": ["The undoped crystal's own electrons and holes change the coefficient by 10 μV/K or more up to 10¹⁸ per cm³ at 600 K and up to 10¹⁹ at 900 K, and the second set's often at heavier doping and lower temperature too. Those values, of which some even have their sign reversed, hang on the gap, and on giving electrons and holes the same relaxation time. HSE06 gives these bands a gap of 1.11 eV.", "The bands have a gap of 0.86 eV, against a gap of 0.87 eV without spin–orbit coupling.", "Within 0.3 eV of their bottom, the conduction bands have minima at X (3 valleys) and at X (3 valleys, 0.25 eV higher). Valleys with a barrier of under 15 meV between them count as one.", "The undoped values hang on the gap, and the coefficient above all on the assumption that electrons and holes have the same relaxation time. At 600 and 900 K the two sets disagree even in its sign, so the bands alone don't settle it. At 300 K the gap is too wide for the sums to give them.", "The highest power factor is sought among the dopings of 10¹⁷ to 10²¹ per cm³ that give the coefficient the carriers' own sign, and leave the Fermi level within 0.5 eV of the gap. At 600 and 900 K it is still rising at one of those limits."]}, "run_times": {"this_property": ["r²SCAN+SOC single point with band energies, 2 runs (4 atoms, 7×7×7 k-mesh): 7 s (bands at 35 k-points) and 8 s (bands at 48 k-points) on 4 vCPUs (AMD EPYC).", "r²SCAN+SOC single point with band energies (4 atoms, 7×7×7 k-mesh, bands at 150 k-points): 14 s on 16 vCPUs (Intel Xeon).", "BoltzTraP2, band interpolation and Boltzmann transport (4 atoms, 14 bands, 193 irreducible k-points): 18 s on 4 vCPUs (AMD EPYC).", "BoltzTraP2, band interpolation and search for valleys (4 atoms, 14 bands, 193 irreducible k-points): 7 s on 4 vCPUs (AMD EPYC).", "Together these used 6.4 vCPU-minutes."]}}